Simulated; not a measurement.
{"formula": "Sm3CoGaS7", "space_group": "P6_3", "property": "magnetic ground state among collinear orders", "method": {"name": "r²SCAN", "program": "our DFT code", "known_error": "On insulators without a U in our tests, it told rightly whether a magnet has a net moment or is an antiferromagnet in 124 of 135, missed measured ordered moments by 0.4 μB on average, and gave an order to 9 of 22 that really have none. Its competing phases and elements may have used one too. Put on one zero, their energies agreed within 0.13 meV per atom in nine of ten, but about one magnetic run in fifty ended in another state."}, "notes": ["The moments are spins alone, and a site's is that within a sphere whose radius is about 0.4 of its atom's shortest bond.", "A label such as S3 counts that element's sites, in the structure's order.", "Sm is calculated as trivalent, with its 4f electrons held in the core, so their moment and levels are left out. Its PAW file is pslibrary's, regenerated with an added f projector that was set by agreement with VASP.", "Sm's empty 4f level may really lie below the conduction band, and narrow the gap."], "caution": "Some of these results are doubtful; see the notes after them.", "values": {"magnetic_order_without_4f_moments": "antiferromagnetic", "kind_of_order_is_decided_in_this_method": false, "net_moment_without_4f_moments_μB_per_formula_unit": 0.0, "site_moments_without_4f_moments_μB": {"Co": [2.44, -2.44], "S3": [0.11, -0.11]}, "list_of_orders": [{"order": "the ground state's order (spins opposed in none of the Co–Co pairs at 3.09 Å and 2/3 at 9.77 Å)", "energy_meV_per_magnetic_atom": -1.1}, {"order": "parallel spins", "energy_meV_per_magnetic_atom": 0}, {"order": "spins opposed in half of the Co–Co pairs at 3.09 Å and none at 9.77 Å", "energy_meV_per_magnetic_atom": 0.0}, {"order": "spins opposed in all of the Co–Co pairs at 3.09 Å and none at 9.77 Å", "energy_meV_per_magnetic_atom": 2.3}]}, "structure": {"cell": {"a": 9.769, "c": 6.184}, "sites": [["Sm", "6c", 0.1559, 0.3766, 0], ["Co", "2a", 0, 0, 0.1802], ["Ga", "2b", "1/3", "2/3", 0.5755], ["S", "2b", "1/3", "2/3", 0.2127], ["S", "6c", 0.0902, 0.5679, 0.7269], ["S", "6c", 0.0996, 0.2324, 0.4142]], "relaxed_in": "r²SCAN", "starting_structure": "a calculated one from the Materials Project"}, "ground_state": {"method": "r²SCAN", "program": "our DFT code", "energy_above_hull_meV_per_atom": 16}, "notes_on_the_results": {"notes": ["By their coarse meshes of k-points, the list's energies can be several meV off.", "The magnetic order is undecided, since the orders that were compared may have ended in different structures or states. The values are for the one that ends lowest. Spins are parallel out to 9.28 Å, and opposed in 2/3 of the Co–Co pairs at 9.77 Å and in 2/3 at 10.25 Å. The spins form alternating (100) layers, 8.5 Å apart.", "This is the lowest state found from 16 collinear starts. The list's distances and energies, per Co, are from rougher runs with fewer k-points, on one structure close to the final one. With the two compared states relaxed and with the full k-points, this state lies 1.3 meV per Co below parallel spins.", "Parallel spins gain 190 meV per Co over the state to which they first led, and 13.3 over their best final run, when they are relaxed from this order's own structure. The comparison of the orders is with that state.", "In its magnetic order, a distortion shifts atoms by up to 0.02 Å, which is averaged out in the structure that is given.", "Without a U, the gap in r²SCAN of a compound with moments on an open d shell can be several times too narrow."]}}